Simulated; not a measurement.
{"formula": "Ba4Ru3O10", "space_group": "Cmce", "property": "the elastic constants, and the bulk, shear and Young's moduli", "method": {"name": "small strains, starting from the crystal as relaxed in vdW-DF-cx", "program": "VASP 6.6.1", "run_in": "vdW-DF-cx", "as_run": ["VASP strained the relaxed crystal, in vdW-DF-cx."], "in_general": "The cell is strained slightly along each independent direction, its atoms are relaxed, and the elastic constants are read from the stresses, in the ground state's own method and magnetic order. The moduli are Hill's means for a dense polycrystal at 0 K. They say how a perfect crystal gives at first, and nothing of when it yields or breaks. Our DFT code, VASP or ABINIT gives the forces and stresses, and our own scripts fit the constants to them. Outside our DFT code they also relax the atoms, and they correct VASP's stress for its cutoff.", "caveats": ["The ground state's runs didn't search the filling of the open d or f shell, so a state of lower energy, perhaps with a gap, may have been missed."]}, "notes": ["VASP strained the relaxed crystal, in vdW-DF-cx."], "caution": "Some of these results are doubtful; see the notes after them.", "structure": {"cell": {"a": 5.721, "b": 13.212, "c": 12.982}, "sites": [["Ba", "8f", 0, 0.0351, 0.3619], ["Ba", "8f", 0, 0.2382, 0.111], ["Ru", "4a", 0, 0, 0], ["Ru", "8f", 0, 0.1247, 0.8502], ["O", "8e", 0.25, 0.3758, 0.25], ["O", "8f", 0, 0.0346, 0.1536], ["O", "8f", 0, 0.2293, 0.3544], ["O", "16g", 0.2307, 0.1114, 0.9658]], "relaxed_in": "vdW-DF-cx", "starting_structure": "a calculated one from the Materials Project"}, "values": {"bulk_modulus_in_GPa": 112, "shear_modulus_in_GPa": 47, "Young's_modulus_in_GPa": 124}, "notes_on_the_results": {"notes": ["Elastic constants in GPa (atoms relaxed under strains of about 2%, x along a and y in the plane of a and b): C₁₁ = 184, C₁₂ = 78.0, C₁₃ = 73.2, C₂₂ = 188, C₂₃ = 81.5, C₃₃ = 169, C₄₄ = 49.1, C₅₅ = 41.1, C₆₆ = 44.5.", "A polycrystal, by Hill's mean: bulk modulus 112 GPa, shear modulus 47.2 GPa, Young's modulus 124 GPa, Poisson's ratio 0.31.", "A strain moves atoms by up to 0.09 Å, so a constant may depend on the strain's size."]}, "run_times": {"this_calculation": ["The learned potential PET-OMat, finite-difference Hessian to precondition DFT's relaxation, 7 runs (34 atoms): 14 to 21 s each on 4 vCPUs (AMD EPYC), summing to 2.2 min.", "VASP, vdW-DF-cx relaxation in a fixed cell for the elastic constants, 7 runs (34 atoms, 500 k-points, spin-polarised): from 2.0 h (3 steps) to 9.2 h (5 steps) on 32 vCPUs, summing to 45 h.", "VASP, vdW-DF-cx single point for the elastic constants (34 atoms, 500 k-points, spin-polarised): 54 min on 32 vCPUs (AMD EPYC).", "Together these used 1466 vCPU-hours."]}}